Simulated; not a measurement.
{"formula": "IrPdCuSn", "space_group": "F-43m", "property": "plasma frequency and Fermi velocity", "method": {"name": "r²SCAN", "program": "The DFT code and BoltzTraP2 26.3.1", "known_error": "In our tests on 28 metals, its plasma frequencies missed the measured ones by 13% in the median and were mostly too high, most of all in the magnets Fe and FeSn, at 1.7 and 2.6 times the measured."}, "notes": ["BoltzTraP2 interpolated the bands from 120 irreducible k-points. The sums over the Fermi surface are at 300 K, without spin–orbit coupling. The plasma frequency is Drude's, unscreened. All electrons are taken to have one mean free path λ, which isn't calculated. Correlations that make electrons heavier are left out."], "values": {"plasma_frequency_eV": 6.16, "rms_fermi_velocity_1e5_m_per_s": 7.01, "resistivity_times_mean_free_path_1e-16_ohm_m2": 10.0}, "structure": {"cell": {"a": 6.231}, "sites": [["Ir", "4a", 0, 0, 0], ["Pd", "4b", 0.5, 0.5, 0.5], ["Cu", "4c", 0.25, 0.25, 0.25], ["Sn", "4d", 0.75, 0.75, 0.75]], "relaxed_in": "r²SCAN", "starting_structure": "a calculated one from the Alexandria database"}, "ground_state": {"method": "r²SCAN", "program": "dft", "energy_above_hull_meV_per_atom": 64, "magnetic_order": "none"}, "notes_on_the_results": {"notes": ["On their own k-mesh, these sums have 0.45 states per eV and atom at the Fermi level."]}, "run_times": {"this_property": ["r²SCAN single point with band energies, 3 runs (4 atoms, 9×9×9 k-mesh): from 9 s (bands at 120 k-points) to 17 s (bands at 320 k-points) on 4 vCPUs, summing to 36 s.", "BoltzTraP2, band interpolation and Boltzmann transport, 2 runs (4 atoms, 3 bands): 9 s (56 irreducible k-points) and 9 s (120 irreducible k-points) on 4 vCPUs (Intel Xeon).", "Together these used 3.6 vCPU-minutes."]}}